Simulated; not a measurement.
{"formula": "BaZnSiS4", "space_group": "Fdd2", "property": "orbital make-up of the electronic states", "method": {"name": "r²SCAN+rVV10, with Löwdin's projections of the states", "program": "our DFT code", "known_error": "In our tests on 61 crystals, our DFT code and VASP agreed within 0.05 eV on a centre and 1 point on a share nine times in ten, but another choice of orbitals often changes a share by 10 to 60% of itself, and typically moves a centre by 0.1 eV, or by 0.3 for an early metal's d and 0.7 for a metal's p."}, "notes": ["Our DFT code projects the states on free atoms' orbitals, made orthogonal by Löwdin's method, and our own script averages over energy, so counts and shares are approximate.", "A shell's centre is the mean energy of the middle 80% of its filled states, over all its element's atoms, and its marks are the means around their 10% and 90% points. Its count includes its share of the bonds, so a formally empty shell has one too.", "In our tests against measurement (in arXiv:1505.05245 and arXiv:2007.11150), r²SCAN put the d states of Zn and Cd 1.6 to 3.2 eV too high.", "Energies are from the valence-band top, and states are counted down to −17 eV. A shell may have gaps between its marks, so its centre is a mean and needn't be a level. Weight in a distant band can pull a mark far out, and the centre too.", "The shares of the highest filled and the lowest empty state are means over any states that are degenerate with them. Those within 0.3 eV can differ, since a flatter band nearby can outweigh that state.", "The empty d shell of Ba is projected on for the shares, and not for the counts.", "The d shell of Ba is wide enough to take in part of the neighbours' states, so its weight in the filled states can be too high.", "These states are calculated without spin–orbit coupling, which would split Ba 5p.", "The remaining notes are on the crystal's structure and ground state.", "The gap in r²SCAN+rVV10 is typically 20 to 30% too narrow, by our tests."], "caution": "Some of these results are doubtful; see the notes after them.", "values": {"filled_shells": {"Ba 5p": {"electrons_per_atom": 6.0, "centre_eV": -11.51, "lower_mark_eV": -12.4, "upper_mark_eV": -10.9}, "Zn 3d": {"electrons_per_atom": 10.0, "centre_eV": -5.75, "lower_mark_eV": -6.1, "upper_mark_eV": -5.0}, "Si 3p": {"electrons_per_atom": 2.2, "centre_eV": null, "lower_mark_eV": null, "upper_mark_eV": -2.6}, "S 3p": {"electrons_per_atom": 5.0, "centre_eV": -1.87, "lower_mark_eV": -4.9, "upper_mark_eV": -0.4}}, "shares_within_0.3_eV_of_the_valence_band_top_percent": {"S 3p": 91, "Zn 3d": 3, "Ba 5d": 2, "the rest": 3}, "shares_within_0.3_eV_of_the_conduction_band_bottom_percent": {"Ba 5d": 39, "S 3p": 15, "Si 3p": 3, "the rest": 43}, "shares_of_the_highest_filled_state_percent": {"S 3p": 91, "Zn 3d": 4, "Ba 5d": 3, "the rest": 2}, "shares_of_the_lowest_empty_state_percent": {"Ba 5d": 42, "S 3p": 13, "Si 3p": 2, "the rest": 43}}, "structure": {"cell": {"a": 20.866, "b": 21.753, "c": 12.105}, "sites": [["Ba", "8a", 0, 0, 0], ["Ba", "8a", 0, 0, 0.4939], ["Ba", "16b", 0.0021, 0.2493, 0.997], ["Zn", "16b", 0.0757, 0.3746, 0.2889], ["Zn", "16b", 0.111, 0.3757, 0.7547], ["Si", "16b", 0.0686, 0.125, 0.2087], ["Si", "16b", 0.1101, 0.1252, 0.7495], ["S", "16b", 0.0254, 0.375, 0.6371], ["S", "16b", 0.0308, 0.1244, 0.8588], ["S", "16b", 0.0517, 0.126, 0.3809], ["S", "16b", 0.0569, 0.3752, 0.1037], ["S", "16b", 0.1172, 0.2023, 0.6407], ["S", "16b", 0.1176, 0.0488, 0.6393], ["S", "16b", 0.1188, 0.0478, 0.1425], ["S", "16b", 0.1192, 0.2015, 0.141]], "relaxed_in": "r²SCAN+rVV10", "starting_structure": "a guess, made by putting other elements into another crystal's structure, and relaxing or resizing it with learned potentials"}, "ground_state": {"method": "r²SCAN+rVV10", "program": "our DFT code", "energy_above_hull_meV_per_atom": 3, "magnetic_order": "none"}, "notes_on_the_results": {"notes": ["Part of Si 3p lies far down, among the s bands, which pull its lower mark down to −12.4 eV, and can pull its centre too, which comes out at −6.54 eV, so neither is given as a value.", "The highest energy at which Ba 5p holds most of the states is −10.80 eV, and the next band begins 4.05 eV above that.", "The rest of the states lies in shells that aren't named, such as most elements' outer s, or in no orbital, as between the atoms. At the conduction-band bottom it is so large that the named shells are a poor description. Most metals' empty p shells aren't projected on, so their neighbours' counts and shares take in part of that weight."]}, "run_times": {"this_property": ["Our DFT code, r²SCAN+rVV10 single point with density of states, 2 runs (56 atoms, 3×3×3 k-mesh, 6×6×6 k-mesh for the density of states): 9.0 to 9.3 min each on 16 vCPUs (AMD EPYC).", "Of these, the runs added for the analysis of the shells (methods run: r²SCAN+rVV10) used 2.4 vCPU-hours.", "Of these, the runs added for the analysis of the band edges (methods run: r²SCAN+rVV10) used 2.5 vCPU-hours.", "A calculation may also rest on runs that weren't added for it."]}}